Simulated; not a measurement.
{"formula": "C15H12N4O4S", "space_group": "P-1", "property": "band gap", "method": {"name": "HSE06, without phonons or spin–orbit coupling, but for the values that name the coupling", "program": "dft", "known_error": ""}, "notes": ["HSE06's band edges were sought on its k-mesh, at points where the ground state's bands lie at or near their edges, and where its own levels pointed to a narrower gap. So a place that symmetry doesn't fix is usually taken from those bands, and is only rough.", "Coordinates of k are in the reciprocal axes of the conventional cell."], "values": {"band_gap_eV": 2.83, "gap_type": "direct", "valence_top_at": "near k = (0.43, 0.24, −0.32)", "conduction_bottom_at": "near k = (0.43, 0.24, −0.32)", "least_direct_gap_eV": 2.83, "band_gap_with_spin_orbit_eV": 2.83}, "structure": {"cell": {"a": 6.829, "b": 9.736, "c": 11.735, "alpha": 102.75, "beta": 98.2, "gamma": 104.11}, "sites": [["C", "2i", 0.015, 0.23, 0.2095], ["C", "2i", 0.0237, 0.2735, 0.1063], ["C", "2i", 0.1734, 0.4474, 0.6992], ["C", "2i", 0.1925, 0.9474, 0.9665], ["C", "2i", 0.197, 0.4448, 0.819], ["C", "2i", 0.2195, 0.899, 0.3697], ["C", "2i", 0.2731, 0.8872, 0.4846], ["C", "2i", 0.2843, 0.5659, 0.6662], ["C", "2i", 0.302, 0.8279, 0.2803], ["C", "2i", 0.333, 0.5633, 0.9046], ["C", "2i", 0.4226, 0.1922, 0.0258], ["C", "2i", 0.4218, 0.6883, 0.7525], ["C", "2i", 0.4349, 0.7473, 0.309], ["C", "2i", 0.4461, 0.6864, 0.8743], ["C", "2i", 0.48, 0.7402, 0.426], ["H", "2i", 0.1149, 0.3793, 0.102], ["H", "2i", 0.0686, 0.3554, 0.6301], ["H", "2i", 0.1173, 0.9645, 0.3513], ["H", "2i", 0.112, 0.3506, 0.8441], ["H", "2i", 0.215, 0.9412, 0.558], ["H", "2i", 0.2614, 0.8331, 0.1889], ["H", "2i", 0.2668, 0.5644, 0.5726], ["H", "2i", 0.3409, 0.065, 0.1402], ["H", "2i", 0.3551, 0.5659, 0.9984], ["H", "2i", 0.4178, 0.3212, 0.5463], ["H", "2i", 0.4663, 0.8033, 0.6277], ["H", "2i", 0.5029, 0.6913, 0.2419], ["O", "2i", 0.0862, 0.2508, 0.4074], ["O", "2i", 0.2364, 0.434, 0.3418], ["O", "2i", 0.4015, 0.1968, 0.9209], ["O", "2i", 0.4732, 0.1964, 0.2786], ["N", "2i", 0.0937, 0.8274, 0.9934], ["N", "2i", 0.1194, 0.3102, 0.3258], ["N", "2i", 0.32, 0.0652, 0.0519], ["N", "2i", 0.4006, 0.8092, 0.5116], ["S", "2i", 0.148, 0.9458, 0.8168]], "relaxed_in": "r²SCAN+rVV10", "starting_structure": "a measured one from the Crystallography Open Database"}, "ground_state": {"method": "r²SCAN+rVV10", "program": "dft", "energy_above_hull_meV_per_atom": 317, "band_gap_eV": 2.11, "magnetic_order": "none"}, "notes_on_the_results": {"notes": ["The valence bands are as high at the zone-boundary point k = (−0.5, 0.5, 0.5), to within 0.01 eV.", "The conduction bands are as low at a point near k = (0.33, 0, 0), to within 0.01 eV.", "Spin–orbit coupling doesn't change the gap in r²SCAN on this structure, and so is taken not to change HSE06's.", "The remaining notes are on the crystal's structure and ground state.", "Its volume ends 5% smaller than in the measured structure from which it began. The calculation leaves out thermal and zero-point expansion."]}, "run_times": {"this_property": ["HSE06 single point with band energies (72 atoms, 12 k-points, bands at 8 k-points): 89 s on 32 vCPUs (Intel Xeon).", "r²SCAN single point, 2 runs (72 atoms): 11 s (18 k-points) and 60 s (72 k-points) on 16 vCPUs.", "r²SCAN single point with band energies, 2 runs (72 atoms, 18 k-points): 20 s (bands at 46 k-points) and 26 s (bands at 87 k-points) on 16 vCPUs (AMD EPYC).", "r²SCAN+SOC single point with band energies (72 atoms, 18 k-points, with a search for the band edges over many further k-points): 83 s on 16 vCPUs (Intel Xeon).", "Together these used 1.7 vCPU-hours.", "Of these, the runs added for a study of the band edges with spin–orbit coupling (methods run: r²SCAN, r²SCAN+SOC) used 53 vCPU-minutes.", "A calculation may also rest on runs that weren't added for it."]}}